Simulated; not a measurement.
{"formula": "TlMgRu2O8", "space_group": "C2/m", "property": "plasma frequency and Fermi velocity", "method": {"name": "r²SCAN", "program": "The DFT code and BoltzTraP2 26.3.1", "known_error": "In our tests on 28 metals, its plasma frequencies missed the measured ones by 13% in the median and were mostly too high, most of all in the magnets Fe and FeSn, at 1.7 and 2.6 times the measured."}, "notes": ["BoltzTraP2 interpolated the bands from 2288 irreducible k-points. The sums over the Fermi surface are at 300 K, without spin–orbit coupling. The plasma frequency is Drude's, unscreened. All electrons are taken to have one mean free path λ, which isn't calculated. Correlations that make electrons heavier are left out.", "These are the figures of the magnetic order that is given, and can change much with that order.", "The remaining notes are on the crystal's structure and ground state.", "Without a U, r²SCAN can turn an insulating oxide or halide with moments into a metal.", "The magnetic orders were compared without spin–orbit coupling, which is strong on Ru, and can change which is lowest.", "r²SCAN can give a metal moments that are too large, or that the real one lacks, and can choose the wrong order."], "structure": {"cell": {"a": 8.714, "b": 5.79, "c": 7.8, "beta": 94.96}, "sites": [["Tl", "2a", 0, 0, 0], ["Mg", "2c", 0, 0, 0.5], ["Ru", "4i", 0.3791, 0, 0.7098], ["O", "4i", 0.2343, 0, 0.5419], ["O", "4i", 0.3154, 0, 0.9134], ["O", "8j", 0.0107, 0.2476, 0.3084]], "relaxed_in": "r²SCAN", "starting_structure": "a calculated one from the Alexandria database"}, "values": {"plasma_frequency_eV": 0.84, "rms_fermi_velocity_1e5_m_per_s": 1.35, "resistivity_times_mean_free_path_1e-16_ohm_m2": 102, "lowest_plasma_frequency_eV": 0.61, "highest_plasma_frequency_eV": 1.0, "resistivity_times_mean_free_path_along_best_axis_1e-16_ohm_m2": 76.4, "resistivity_times_mean_free_path_along_worst_axis_1e-16_ohm_m2": 163, "spin_polarisation_of_current_percent": 100}, "ground_state": {"method": "r²SCAN", "program": "dft", "energy_above_hull_meV_per_atom": 124, "magnetic_order": "ferromagnetic"}, "notes_on_the_results": {"notes": ["The plasma frequency is 1.00 eV normal to the ab plane, 0.87 along b and 0.61 along a, with a root mean square of 0.84.", "The resistivity times λ is 76.4 × 10⁻¹⁶ Ω m² at 3° from the normal to the ab plane, 99.2 along b and 163 at 3° from a, with a harmonic mean of 102.", "The mean plasma frequency is 0.84 eV for the majority spin and 0.00 eV for the minority spin, which add in squares. In these sums the two spins have 0.24 and 0.00 states per eV and atom. With one relaxation time, the current's spin polarisation is 100%, in favour of the majority spin."]}, "run_times": {"this_property": ["r²SCAN single point with band energies, 9 runs (12 atoms, 512 k-points, spin-polarised): from 35 s (bands at 299 k-points) to 93 s (bands at 771 k-points) on 16 vCPUs (Intel Xeon), summing to 9.3 min.", "BoltzTraP2, band interpolation and Boltzmann transport, 4 runs (12 atoms, 5 bands): from 3 s (113 irreducible k-points) to 20 s (2,288 irreducible k-points) on 4 vCPUs (Intel Xeon), summing to 33 s.", "Together these used 2.5 vCPU-hours."]}}